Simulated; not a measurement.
{"formula": "Ti3RhIr2", "space_group": "P4/mmm", "property": "Bader charges", "method": {"name": "r²SCAN, with Bader's analysis of the density", "program": "our DFT code", "known_error": "In our tests on over 100 crystals, our DFT code's and VASP's mean charges of an element differed by 0.01 e in the median, and by about 0.3 e at most, in perchlorates, where our DFT code's match a calculation with all the electrons."}, "notes": ["Sites are numbered by element in the order of the structure's list, and are given only where an element's atoms differ by 0.05 e or more.", "A Bader charge is not an oxidation state: in a salt it's usually smaller, and in an alloy it also counts how the atoms share the space.", "Our own script averages the atoms' charges, and gives any maximum of the density on a bond between two like atoms of a non-metal or metalloid to those atoms.", "Electrons between the atoms, as in an electride, count as an atom's unless the density has a maximum there.", "The values leave out spin–orbit coupling."], "values": {"mean_charges_e": {"Ti": 1.5, "Rh": -1.38, "Ir": -1.57}, "charges_of_unlike_sites_e": {"Ti1": 1.54, "Ti2": 1.49}, "mean_basin_volumes_Å3": {"Ti": 9.1, "Rh": 19.6, "Ir": 20.9}}, "structure": {"cell": {"a": 2.931, "c": 10.341}, "sites": [["Ti", "1a", 0, 0, 0], ["Ti", "2g", 0, 0, 0.3342], ["Rh", "1d", 0.5, 0.5, 0.5], ["Ir", "2h", 0.5, 0.5, 0.1669]], "relaxed_in": "r²SCAN", "starting_structure": "a calculated one from the Alexandria database"}, "ground_state": {"method": "r²SCAN", "program": "our DFT code", "energy_above_hull_meV_per_atom": 26, "magnetic_order": "none"}, "run_times": {"this_property": ["Our DFT code, r²SCAN single point with Bader charges (6 atoms, 972 k-points): 19 s on 4 vCPUs (AMD EPYC)."]}}